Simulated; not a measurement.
{"reaction": "[As(OH)₃] + C₂H₄O₂ ⇌ [As(C₂H₃O₂)(OH)₂] + H₂O", "what": "Exchange of hydroxide, oxide or water for C₂H₄O₂, to give As(III) with 1 × acetate, at a net charge of 0", "ligand": {"name": "acetate", "as_a_neutral_molecule": "C₂H₄O₂", "SMILES_without_its_movable_protons,_and_with_its_donors_numbered": "[O-:1]C(C)=[O:2]"}, "about": "An equilibrium in water at 25 °C and infinite dilution, of the sort that decides what wet etches, cleans and polishes dissolve and keep in solution. A complex here has one central atom, and is given in its lowest form found, with whatever number of bound waters that has. Ions and ligands are crossed to fill series, so many of these species would really precipitate, polymerise or react further, or form too slowly to be seen, and none of that is considered.", "series": ["Exchange of hydroxide, oxide or water for C₂H₄O₂, to give M(III) with 1 × acetate, at a net charge of 0", "Exchange of hydroxide, oxide or water for L, with a charge of 0, to give As(III) with 1 × L, at a net charge of 0", "Exchange of hydroxide, oxide or water for C₂H₄O₂, to give As(III) with n × acetate, at a net charge of 0", "Exchange of hydroxide, oxide or water for C₂H₄O₂, to give As(III) with 1 × acetate, at a net charge of q"], "method": {"solvent": "There are two models of the water, both inside a continuum. The fuller one gives each solute 12 explicit outer waters, beyond any that are bound to its centre. The other has no outer waters. The continuum has no hydrogen bonds, and hydrates small or highly charged ions too weakly, so without outer waters a reaction that neutralises charge is often too favourable by many powers of ten.", "structures": "The learned potential OrbMol-v2, with a cheap continuum and corrections from DFT, searched the number of bound waters, the donors, the protons' places, the shape and the conformation. The lowest forms were then relaxed in B3LYP-D4 by PySCF, in C-PCM water with SMD's radii, with def2-SVP on H to F, def2-TZVP on heavier atoms (less the main groups' f functions), and diffuse functions on N, chalcogens and halogens. They were ranked by their free energy in ωB97M-V, the main method, less 8 kJ/mol for each bound water, which is our estimate of its gain from outer waters. The lowest was given outer waters, as were any close second and any likely form with one or two more bound waters, which may last only among outer ones. The lowest of those was then taken, by that method and the potential's vibrations, or by DFT's own where those were in doubt. It's used in every method. The model with no outer waters uses the form from which that cluster was begun, which needn't be its own lowest. Except under its clusters, a species is described below as it is with no outer waters.", "outer_waters": "The learned potential searched about 250 arrangements of the outer waters on that form, and B3LYP-D4 relaxed the whole of the likeliest cluster in which the solute keeps its protons and ligands. Its vibrations are from one-sided differences of DFT's forces, less the potential's estimate of their anharmonic error. A solute X has the chemical potential of X(H₂O)₁₂, less that of (H₂O)₁₂ at a twelfth of the liquid's concentration. One minimum so stands for the liquid's many arrangements. Bound waters may come off as it relaxes, which leaves more than 12 outer ones, and those further ones are subtracted at water's own chemical potential. The solute's conformation isn't searched again among the waters, so it may keep an inner hydrogen bond that they would really open. A free ligand, or an ion with only water's ligands, usually has the mean of two or three independent searches. Any CCSD(T) value with outer waters is ωB97M-V's, plus what CCSD(T) changes in the reaction without them, in which each proton is for this counted as H₃O⁺ less H₂O. There is none if a species has another form among the waters.", "free_energies": "All methods share the terms for nuclear motion: a rigid rotor with B3LYP-D4's unscaled harmonic vibrations, from differences of its forces, with Grimme's free-rotor entropy for modes under about 100 cm⁻¹. Small imaginary wavenumbers, which waters' nearly free turns often give, count as real. The terms include the spin's multiplicity and the symmetry number, which for a complex and its clusters is that of its donors on the nearest ideal polyhedron, halved if it's chiral and its ligand isn't. A linear complex has the whole molecule's, if that is larger. Other forms, conformers and orbital degeneracy aren't counted. Solutes are at 1 mol/L, and water is the pure liquid.", "energies": "Final energies are single points by PySCF, in the def2-TZVPD basis with density fitting, in SMD's continuum of water at 25 °C, with SMD18's radii for Br and I and at least 2 Å for each metal. Elements past Kr have def2's scalar-relativistic core potentials, and there is no other relativity, no spin–orbit coupling and no counterpoise correction. The second continuum is C-PCM, with 1.2 times the van der Waals radii (1.32 Å for H, and at least 2.4 Å for metals) and no surface tensions. The values in a vacuum are on the same structures. There most ions with two or more negative charges don't bind their last electrons, which only the basis holds in. CCSD(T) is a composite estimate of its basis limit in a vacuum, with ωB97M-V's solvation energy added: Hartree–Fock in quadruple zeta, MP2's correlation extrapolated from triple and quadruple zeta (both by PySCF), and Psi4's DLPNO-CCSD(T) less its local MP2 in triple zeta, with its normal cut-offs, but for a tight one on pairs and looser ones on triples. The bases are jun-cc-pV(n+d)Z for H, B to F and Al to Cl, cc-pwCVnZ for the d block, and aug-cc-pwCVnZ less its highest diffuse shell for the heavier p block, with core potentials from Cu on. The d block's outer cores and the heavier p block's d shells are correlated, and other cores are frozen. On 14 small reactions of ours, the local approximation was 0.014 eV (0.6% of their mean size) from canonical CCSD(T) on average, and at most 0.04 eV (3%), and bound every complex a little too weakly.", "water": "With outer waters, a water molecule's chemical potential is the step from (H₂O)₁₂ to (H₂O)₁₃, by the means of about 16 searches of each. Without them, it's that of one molecule in the continuum, at 55.34 mol/L.", "properties": "Charges, spins and Wiberg's bond orders are of ωB97M-V's orbitals in SMD, in intrinsic atomic orbitals that are built on the free atoms' Hartree–Fock orbitals. The frontier levels are that calculation's too, where the lowest empty one is often a diffuse state, and the dipole is about the centre of mass.", "tests": "Of 464 species that were searched again with twice the starts, 13 came out over 14 kJ/mol lower with outer waters, which is 2.5 powers of ten in a constant, and 13 as much higher. The largest fall was 25 kJ/mol. Of 925 searches of outer waters on ions that had several, 1 ended over 25 kJ/mol above their middle one, or the lower of two. Such a stray is left out, but wouldn't be noticed in a complex with a ligand, which nearly always has only one. In 189 reactions with no outer waters, ωB97M-V/def2-QZVPPD was 2.9 kJ/mol from the main method on average (4.2% of their free energies' mean size). In 189 reactions with no outer waters, ωB97M-V by Psi4 was 0.9 kJ/mol from the main method on average (1.3% of their free energies' mean size).", "runs": "The runs below include those on rival forms, whose warnings needn't apply to the forms that are used."}, "doubts": ["Some of these results are doubtful; see the notes after them."], "results": [{"model": "with 12 outer waters", "equation": "[As(OH)₃] + C₂H₄O₂ ⇌ [As(C₂H₃O₂)(OH)₂] + H₂O", "known_error": "We found too few measured constants of this sort to check it. As a rough guide, this is the check of our binding constants. Against 553 binding constants that were measured, or follow from measured constants, ωB97M-V's values with 12 outer waters were 2.5 powers of ten off on average (50% of their mean size), with a mean error of +1.8.", "scatter": "Independent searches of one solute's outer waters scatter by about 6 kJ/mol, which here is a standard deviation of about 1.3 in the value.", "log₁₀ K of exchange": {"ωB97M-V": -0.6, "PBE0-D3(BJ)": -1.4, "r²SCAN-D4": -1.3, "CCSD(T)": -0.5}, "agreement": "The 4 methods agree in sign, and span 0.9. They share the structures and the model of the water, whose errors aren't in that spread."}, {"model": "with no outer waters", "equation": "[As(OH)₃] + C₂H₄O₂ ⇌ [As(C₂H₃O₂)(OH)₂] + H₂O", "known_error": "We found too few measured constants of this sort to check it. As a rough guide, this is the check of our binding constants. Against 553 binding constants that were measured, or follow from measured constants, ωB97M-V's values with no outer waters were 9.3 powers of ten off on average (185% of their mean size), with a mean error of +9.3.", "log₁₀ K of exchange": {"ωB97M-V": -2.8, "PBE0-D3(BJ)": -3.1, "r²SCAN-D4": -3.1, "LC-ωPBE-D3(BJ)": -3.0, "CCSD(T)": -2.8}, "agreement": "The 5 methods agree in sign, and span 0.3, or 11% of ωB97M-V's value. They share the structures and the model of the water, whose errors aren't in that spread.", "in_another_continuum": {"ωB97M-V in C-PCM": -3.0}}], "free_energy's_parts_kJ_per_mol": {"ωB97M-V energy in a vacuum": -22.1, "ωB97M-V SMD solvation": 22.2, "B3LYP-D4 nuclear motion, with spin and symmetry": 16.2, "total with no outer waters": 16.2, "ωB97M-V change to the model with outer waters": -12.8, "total with 12 outer waters": 3.4}, "species": [{"species": "[As(OH)₃]", "spin": "singlet", "coordination_number": 3, "shape": "trigonal pyramidal", "bonds_to_the_centre": [{"donor": "OH", "B3LYP-D4_lengths_Å": [1.812, 1.813, 1.828], "ωB97M-V_bond_orders": [0.8, 0.8, 0.78]}], "ωB97M-V_charges_e": {"As": 1.37, "OH, on average": -0.46}, "most_positive_proton": {"on": "O", "ωB97M-V_charge_e": 0.409, "B3LYP-D4_bond_length_Å": 0.972}, "ωB97M-V_levels_eV": {"highest filled": -9.867, "lowest empty": 1.275}, "ωB97M-V_dipole_D": 6.51, "ωB97M-V_SMD_solvation_energy_kJ_per_mol": -93.2, "CCSD_T1_diagnostic": 0.0151, "B3LYP-D4_zero_point_energy_kJ_per_mol": 103.4, "B3LYP-D4_symmetric_stretch_of_the_bonds_to_the_centre_cm⁻¹": 636, "symmetry_number": 3, "searched": {"relaxations by the learned potential": 264, "constitutions ranked by DFT": 7, "forms that DFT began to relax": 8}, "its_clusters_with_outer_waters": [{"hydrogen_bonds_given_to_the_outer_waters": 3, "hydrogen_bonds_taken_from_them": 4, "ωB97M-V_charge_on_them_e": 0.0, "B3LYP-D4_bonds_to_the_centre_Å": {"OH": [1.79, 1.818, 1.839]}, "ωB97M-V_chemical_potential_less_that_with_no_outer_waters_kJ_per_mol": 15.4}, {"hydrogen_bonds_given_to_the_outer_waters": 3, "hydrogen_bonds_taken_from_them": 3, "ωB97M-V_charge_on_them_e": 0.01, "B3LYP-D4_bonds_to_the_centre_Å": {"OH": [1.804, 1.807, 1.829]}, "ωB97M-V_chemical_potential_less_that_with_no_outer_waters_kJ_per_mol": 18.3}, {"hydrogen_bonds_given_to_the_outer_waters": 3, "hydrogen_bonds_taken_from_them": 4, "ωB97M-V_charge_on_them_e": -0.03, "B3LYP-D4_bonds_to_the_centre_Å": {"OH": [1.805, 1.807, 1.829]}, "ωB97M-V_chemical_potential_less_that_with_no_outer_waters_kJ_per_mol": 13.8}]}, {"species": "C₂H₄O₂", "spin": "singlet", "the_ligands'_movable_protons_are_on": {"carboxyl O": 1}, "most_positive_proton": {"on": "O", "ωB97M-V_charge_e": 0.427, "B3LYP-D4_bond_length_Å": 0.976}, "ωB97M-V_most_negative_donor's_charge_e": -0.61, "ωB97M-V_levels_eV": {"highest filled": -10.77, "lowest empty": 0.988}, "ωB97M-V_dipole_D": 2.73, "ωB97M-V_SMD_solvation_energy_kJ_per_mol": -27.4, "CCSD_T1_diagnostic": 0.0145, "B3LYP-D4_zero_point_energy_kJ_per_mol": 159.4, "symmetry_number": 1, "searched": {"relaxations by the learned potential": 132, "constitutions ranked by DFT": 1, "forms that DFT began to relax": 3}, "its_clusters_with_outer_waters": [{"hydrogen_bonds_given_to_the_outer_waters": 1, "hydrogen_bonds_taken_from_them": 2, "ωB97M-V_charge_on_them_e": 0.03, "ωB97M-V_chemical_potential_less_that_with_no_outer_waters_kJ_per_mol": 9.3}, {"hydrogen_bonds_given_to_the_outer_waters": 1, "hydrogen_bonds_taken_from_them": 3, "ωB97M-V_charge_on_them_e": -0.03, "ωB97M-V_chemical_potential_less_that_with_no_outer_waters_kJ_per_mol": 13.1}, {"hydrogen_bonds_given_to_the_outer_waters": 1, "hydrogen_bonds_taken_from_them": 2, "ωB97M-V_charge_on_them_e": 0.03, "ωB97M-V_chemical_potential_less_that_with_no_outer_waters_kJ_per_mol": 9.5}]}, {"species": "[As(C₂H₃O₂)(OH)₂]", "spin": "singlet", "coordination_number": 3, "shape": "trigonal pyramidal", "bonds_to_the_centre": [{"donor": "carboxyl O of C₂H₃O₂", "B3LYP-D4_lengths_Å": [1.919], "ωB97M-V_bond_orders": [0.6]}, {"donor": "OH", "B3LYP-D4_lengths_Å": [1.784, 1.805], "ωB97M-V_bond_orders": [0.86, 0.83]}], "ωB97M-V_charges_e": {"As": 1.4, "C₂H₃O₂": -0.54, "OH, on average": -0.43}, "most_positive_proton": {"on": "O", "ωB97M-V_charge_e": 0.416, "B3LYP-D4_bond_length_Å": 0.973}, "ωB97M-V_levels_eV": {"highest filled": -10.22, "lowest empty": 1.038}, "ωB97M-V_dipole_D": 0.75, "ωB97M-V_SMD_solvation_energy_kJ_per_mol": -67.7, "CCSD_T1_diagnostic": 0.0154, "B3LYP-D4_zero_point_energy_kJ_per_mol": 203.8, "symmetry_number": 1, "searched": {"relaxations by the learned potential": 176, "constitutions ranked by DFT": 12, "forms that DFT began to relax": 9}, "B3LYP-D4_harmonic_wavenumbers_cm⁻¹": "68 82 103 112 193 242 262 294 305 319 529 608 612 646 695 943 988 1010 1030 1047 1281 1370 1409 1421 1680 3049 3132 3174 3726 3752", "B3LYP-D4_atoms_Å": "As 0.000 0.000 0.000; O 1.273 0.056 -1.436; C 2.429 0.659 -1.199; C 3.347 0.692 -2.388; O 2.710 1.127 -0.099; H 3.612 -0.341 -2.664; H 4.257 1.259 -2.156; H 2.827 1.139 -3.249; O 0.698 -1.481 0.761; O -1.184 -0.877 -1.006; H -0.827 -1.699 -1.390; H 1.284 -1.228 1.496", "its_clusters_with_outer_waters": [{"hydrogen_bonds_given_to_the_outer_waters": 2, "hydrogen_bonds_taken_from_them": 4, "ωB97M-V_charge_on_them_e": -0.01, "B3LYP-D4_bonds_to_the_centre_Å": {"carboxyl O of C₂H₃O₂": [1.949], "OH": [1.755, 1.805]}, "ωB97M-V_chemical_potential_less_that_with_no_outer_waters_kJ_per_mol": 4.6}], "the_first_cluster's_B3LYP-D4_atoms_Å": "As 0.000 0.000 0.000; O 0.331 1.312 -1.403; C 0.965 2.414 -1.086; C 1.270 3.315 -2.247; O 1.292 2.679 0.078; H 1.914 2.772 -2.957; H 1.772 4.228 -1.908; H 0.337 3.565 -2.774; O 1.673 -0.668 -0.120; O -0.795 -1.117 -1.095; H -0.269 -1.454 -1.895; H 2.248 -0.302 0.621; O 3.222 0.199 1.849; H 3.419 -0.663 2.287; H 2.546 0.671 2.389; O 3.154 4.445 1.066; H 2.804 4.736 1.922; H 2.429 3.914 0.663; O 3.763 -2.390 2.605; H 3.198 -2.792 3.281; H 3.451 -2.771 1.750; O 0.374 -2.124 -3.201; H 0.943 -2.877 -2.913; H 0.967 -1.489 -3.672; O 5.078 -2.223 -1.404; H 4.585 -1.419 -1.709; H 5.799 -1.884 -0.853; O 4.758 2.212 -1.627; H 5.657 2.185 -1.986; H 4.872 2.233 -0.640; O 1.974 -0.223 -4.391; H 2.515 -0.545 -5.127; H 2.599 -0.135 -3.625; O 4.908 2.286 1.082; H 4.320 3.068 1.198; H 4.371 1.519 1.385; O 1.876 -4.260 -2.285; H 2.223 -3.966 -1.409; H 1.295 -5.010 -2.089; O 3.482 -0.130 -2.151; H 2.790 -0.249 -1.461; H 3.924 0.736 -1.954; O 2.922 -3.145 0.032; H 3.755 -2.872 -0.429; H 2.355 -2.343 -0.033; O 1.215 1.838 2.768; H 0.398 1.367 2.991; H 1.101 2.101 1.830"}], "notes_on_the_results": {"doubts": ["[As(OH)₃]: In a cluster with outer waters: It has an imaginary wavenumber of 101i cm⁻¹, which was counted as real, so it may not be a minimum."]}, "run_times": ["a search by a learned potential (OrbMol-v2, with a cheap continuum), with single points by B3LYP-D4 in C-PCM water in PySCF, 3 runs (3 to 8 atoms): 18 to 61 s each on 8 vCPUs (AMD EPYC).", "relaxation of the likeliest forms by B3LYP-D4 in C-PCM water, in PySCF, 4 runs (3 to 10 atoms): 17 to 152 s each on 4 vCPUs (AMD EPYC).", "a search by a learned potential (OrbMol-v2, with a cheap continuum), with single points and forces by B3LYP-D4 in C-PCM water in PySCF, 2 runs (10 to 15 atoms): 76 to 288 s each on 8 vCPUs (AMD EPYC).", "vibrations by B3LYP-D4 in C-PCM water, in PySCF, 4 runs (3 to 12 atoms): 5 to 295 s each on 4 vCPUs (AMD EPYC).", "def2-TZVPD single points in PySCF, in four functionals in SMD water, and in ωB97M-V also in C-PCM and a vacuum, 11 runs (3 to 12 atoms): 11 to 194 s each on 4 vCPUs (AMD EPYC, Intel Xeon).", "a search for forms with more bound waters by a learned potential (OrbMol-v2, with a cheap continuum), with single points by B3LYP-D4 in C-PCM water in PySCF, 2 runs (10 to 15 atoms): 20 to 37 s each on 8 vCPUs (AMD EPYC).", "a search of outer waters by a learned potential (OrbMol-v2, with a cheap continuum), 7 runs (43 to 48 atoms): 580 to 785 s each on 32 vCPUs (AMD EPYC, Intel Xeon).", "relaxation with outer waters by B3LYP-D4 in C-PCM water, in PySCF, 7 runs (43 to 48 atoms): 288 to 1,054 s each on 16 vCPUs (AMD EPYC, Intel Xeon).", "vibrations with outer waters by B3LYP-D4 in C-PCM water, in PySCF, 8 runs (43 to 48 atoms): 1,165 to 1,889 s each on 32 vCPUs (AMD EPYC, Intel Xeon).", "def2-TZVPD single points in PySCF, in three functionals in SMD water, 4 runs (43 to 48 atoms): 483 to 989 s each on 16 vCPUs (AMD EPYC, Intel Xeon).", "def2-TZVPD single points in PySCF, in three functionals in SMD water, 3 runs (44 atoms): 1,020 to 1,484 s each on 8 vCPUs (AMD EPYC, Intel Xeon).", "relaxation of the likeliest forms by B3LYP-D4 in C-PCM water, in PySCF (15 atoms): 440 s on 8 vCPUs (AMD EPYC)."]}